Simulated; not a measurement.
{"material": "amorphous W₅₇B₃₁Mo₁₂", "nominal_atomic_percent": {"B": 31.0, "Mo": 12.0, "W": 57.0}, "how_its_cells_were_made": "The learned potential PET-MAD-S 1.6 cooled 6 melts of about 100 atoms (starting temperature 4500 K) at 120 K/ps, with its pressure corrected to DFT's, to 45% of their starting temperature, and then to 300 K in a few ps. VASP, in r²SCAN at one k-point, without spin, then relaxed each glass's atoms and volume at 0 K. So fast a quench leaves more disorder than a real glass has, and the composition may really crystallise or unmix.", "cell": "Number 2 of 6. One cell's values scatter about the glass's.", "atoms_in_the_cell": {"B": 32, "Mo": 12, "W": 58}, "structure": {"method": "A learned potential's quench, relaxed in r²SCAN by VASP.", "cubic_cell_side_angstrom": 11.003, "positions_angstrom": {"B": [[7.86, 6.18, 6.14], [8.07, 2.82, 9.39], [1.26, 7.58, 4.56], [9.08, 10.21, 9.89], [1.37, 4.67, 9.48], [7.24, 0.73, 1.29], [5.5, 8.68, 4.14], [9.47, 5.53, 5.95], [7.75, 4.31, 2.05], [4.52, 10.42, 6.15], [2.04, 5.99, 8.5], [9.9, 10.11, 4.59], [6.33, 6.65, 10.06], [6.35, 8.16, 0.06], [0.09, 6.98, 3.09], [3.67, 4.56, 1.64], [2.36, 7.65, 8.82], [6.42, 2.87, 10.28], [3.84, 10.47, 9.62], [8.98, 0.48, 0.27], [1.78, 0.71, 6.79], [9.33, 5.69, 9.3], [2.15, 0.22, 2.71], [0.71, 5.08, 0.16], [0.91, 1.68, 10.52], [4.58, 7.35, 3.28], [7.67, 5.97, 1.6], [0.66, 3.3, 3.8], [3.79, 2.28, 4.81], [2.32, 5.12, 6.1], [6.98, 10.7, 6.15], [1.87, 9.75, 1.58]], "Mo": [[2.49, 8.93, 10.66], [8.56, 4.37, 7.78], [10.03, 7.79, 5.2], [3.01, 9.5, 7.61], [7.96, 1.66, 7.32], [5.83, 8.62, 6.65], [1.27, 7.24, 6.81], [3.78, 6.65, 7.09], [4.64, 1.02, 2.98], [5.78, 1.49, 5.47], [0.25, 4.92, 7.5], [0.22, 2.25, 1.56]], "W": [[0.0, 9.29, 8.78], [7.59, 4.81, 10.5], [9.47, 3.28, 3.32], [2.62, 2.53, 2.85], [8.43, 6.0, 3.82], [6.66, 10.5, 3.1], [9.16, 7.21, 7.72], [10.62, 0.87, 6.9], [7.74, 8.92, 4.86], [8.61, 7.2, 10.89], [0.2, 6.74, 9.6], [10.99, 10.49, 0.4], [5.97, 3.15, 8.1], [0.34, 1.1, 4.22], [3.95, 9.54, 2.56], [5.89, 6.55, 4.99], [2.39, 7.44, 2.43], [7.01, 2.31, 3.08], [3.38, 8.41, 5.02], [4.73, 8.11, 9.32], [5.67, 10.81, 8.07], [3.35, 4.24, 8.28], [2.62, 6.14, 10.73], [1.72, 0.2, 9.09], [9.89, 1.25, 9.41], [0.42, 5.38, 4.7], [0.77, 9.71, 6.08], [1.17, 2.58, 8.32], [9.81, 5.29, 1.54], [4.36, 1.78, 9.77], [7.39, 3.9, 5.37], [2.83, 0.62, 0.63], [2.9, 0.17, 4.86], [3.39, 5.53, 4.09], [4.64, 7.07, 0.94], [8.72, 10.03, 7.45], [4.65, 4.1, 5.87], [6.21, 5.91, 7.8], [7.19, 0.76, 9.95], [8.47, 2.6, 0.74], [4.95, 4.77, 10.43], [10.36, 3.8, 10.08], [2.38, 3.37, 0.02], [5.11, 2.75, 1.13], [6.68, 7.8, 2.35], [10.06, 3.15, 5.84], [5.72, 5.11, 2.61], [1.89, 3.0, 5.69], [8.5, 0.91, 4.91], [7.97, 9.62, 0.74], [5.35, 10.22, 0.3], [0.24, 7.85, 0.94], [9.34, 8.55, 2.67], [9.43, 0.36, 2.51], [0.79, 9.49, 3.41], [3.76, 1.51, 7.16], [1.41, 4.92, 2.24], [7.3, 8.78, 9.17]]}}, "density": {"method": "The volume that VASP's r²SCAN gave after the learned potential's quench.", "known_error": "Against 31 measured amorphous metals it was 3% high on average, and its root-mean-square error in a change was 9%.", "g_per_cm3": 15.2}, "resistivity": {"method": "Calculated by the Kubo–Greenwood formula, in r²SCAN without spin, by our plane-wave PAW DFT code, at 500 eV on a shifted 3×3×3 mesh. The formula's delta function is broadened to a half-width of 0.1 eV at 1/e of its height. The conductivity is averaged over the axes. The structure is VASP's relaxed one, with no thermal motion, so the temperature enters only by the Fermi function. Spin–orbit coupling, localisation beyond the cell, and a real sample's impurities, voids and surfaces are left out.", "known_error": "It narrowly missed our bar on 93 measured amorphous metals with under 40% of Mn, Fe and Co. It was about 10% low on average, and the root-mean-square error of the logarithm was 26% (32% among films), against 53% for one constant. By a split made afterwards, the 71 that are based on transition metals give 21% against 28%, with 83% of clearly different pairs in the right order, where our bar is 85%. All ten that measure over 300 µΩ cm came out at 0.4 to 0.7 of that. Only one of the 93 held nitrogen, and none was a boride or phosphide of an early transition metal.", "cautions": ["Some of these results are doubtful; see the notes after them."], "at_300_k_microohm_cm": 159.0, "at_other_broadenings_microohm_cm": {"0.05 eV": 169.0, "0.2 eV": 150.0, "0.4 eV": 146.0}, "notes_on_the_results": {"cautions": ["In this cell, the program found no broadening at which the conductivity is level at 300 K.", "Among the checked alloys that were calculated at 100 to 200 µΩ cm, one constant did as well as this method (22%), so a small difference from another such alloy may not be real."]}}, "density_of_states": {"method": "Our sums over the same levels, in r²SCAN without spin, by our plane-wave PAW DFT code, each broadened by exp(−x²/s²) with s = 0.15 eV, and counting both spins.", "known_error": "It wasn't checked against measurements. A measured Sommerfeld coefficient is larger than the bare one, by the electrons' coupling to vibrations and spins.", "at_the_fermi_level_per_ev_and_atom": 0.46}, "run_times": ["r²SCAN ground state and Kubo–Greenwood sums in our DFT code (102 atoms): 173 s on 16 vCPUs (AMD EPYC)."]}